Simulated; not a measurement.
{"formula": "Mg8Pd2Pt", "space_group": "C2/m", "property": "electric field gradients and quadrupole couplings", "method": {"name": "r²SCAN", "program": "our DFT code", "known_error": "These runs use's own PAW data, which differ from the ground state's."}, "notes": ["The gradients are for atoms at rest. Vzz is the tensor's principal value of largest size. A coupling is the size of eQVzz/h, for the isotope's tabulated quadrupole moment Q (Stone, IAEA, INDC(NDS)-0833, 2021). A site's number counts its element's sites in the structure's order.", "Spin–orbit coupling is left out, which can move the gradients at and beside Pt. In our tests it moved some heavy elements' by next to nothing, and Bi's in Bi₂Se₃ by over half.", "We haven't compared a gradient at Pt with measurement, so the known error doesn't cover it."], "caution": "Some of these results are doubtful; see the notes after them.", "structure": {"cell": {"a": 15.009, "b": 4.516, "c": 6.452, "beta": 111.45}, "sites": [["Mg", "4i", 0.1072, 0, 0.439], ["Mg", "4i", 0.1654, 0, 0.9312], ["Mg", "4i", 0.3164, 0, 0.7431], ["Mg", "4i", 0.476, 0, 0.2276], ["Pd", "4i", 0.3143, 0, 0.3236], ["Pt", "2a", 0, 0, 0]], "relaxed_in": "r²SCAN", "starting_structure": "a calculated one from the Alexandria database"}, "values": {"sites": {"Mg1": {"Vzz_1e21_V_per_m2": 2.44, "asymmetry": 0.39, "isotope": "25Mg", "quadrupole_coupling_size_MHz": 11.7, "highest_NQR_line_MHz": 3.42}, "Mg2": {"Vzz_1e21_V_per_m2": -0.69, "asymmetry": 0.4, "isotope": "25Mg", "quadrupole_coupling_size_MHz": 3.33, "highest_NQR_line_MHz": 0.971}, "Mg3": {"Vzz_1e21_V_per_m2": -0.53, "asymmetry": 0.5, "isotope": "25Mg", "quadrupole_coupling_size_MHz": 2.53, "highest_NQR_line_MHz": 0.727}, "Mg4": {"Vzz_1e21_V_per_m2": 1.19, "asymmetry": 0.19, "isotope": "25Mg", "quadrupole_coupling_size_MHz": 5.71, "highest_NQR_line_MHz": 1.7}, "Pd": {"Vzz_1e21_V_per_m2": 2.67, "asymmetry": 0.19, "isotope": "105Pd", "quadrupole_coupling_size_MHz": 42.6, "highest_NQR_line_MHz": 12.7}, "Pt": {"Vzz_1e21_V_per_m2": -7.1, "asymmetry": 0.33, "Vzz_axis": "along c"}}}, "ground_state": {"method": "r²SCAN", "program": "our DFT code", "energy_above_hull_meV_per_atom": 34, "magnetic_order": "none"}, "notes_on_the_results": {"notes": ["By Löwdin's projections in our DFT code, Pt's d orbitals hold 9.52 electrons, and dxy + dx²−y² − (dxz + dyz)/2 − dz² is 0.00, with z along the axis of Vzz. These counts move charge from anions to cations, so they compare only between sites with like neighbours, and to about 0.03 electron. A positive imbalance makes Vzz more positive, but uneven p orbitals, which aren't counted, often outweigh it.", "The gradient at Pd and Pt is what is left of large parts that cancel. In our repeats of gradients over 0.3 × 10²¹ V/m² that passed our other checks, our DFT code's and VASP's sizes differed by over a quarter at 3 of 36 sites of Pd.", "At Mg1, Mg2, Mg3, Mg4 and Pd, a coarser mesh of k-points may change the gradient by up to a quarter, or by 0.04 × 10²¹ V/m² where it is small."]}, "run_times": {"this_property": ["Our DFT code, r²SCAN single point with electric field gradients (11 atoms, 960 k-points): 2.4 min on 4 vCPUs (Intel Xeon).", "Our DFT code, r²SCAN single point with electric field gradients on a coarser k-mesh as a check (11 atoms, 480 k-points): 67 s on 4 vCPUs (Intel Xeon).", "Our DFT code, r²SCAN single point (11 atoms, 480 k-points): 23 s on 16 vCPUs (Intel Xeon).", "Together these used 20 vCPU-minutes."]}}